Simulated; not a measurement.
{"formula": "NiPdPtIn", "space_group": "F-43m", "property": "altermagnetism and spin splitting", "method": {"name": "r²SCAN", "program": "dft", "known_error": "Its classing of a given order agreed with a second analysis for all 137 antiferromagnets in our tests, so it is as sure as the calculated order and structure."}, "notes": ["In the calculated order, spins are opposed in half of the Ni–Ni pairs at 4.41 Å and in all at 6.24 Å. The real crystal's pattern can be another.", "The values leave out spin–orbit coupling.", "The remaining notes are on the crystal's structure and ground state.", "r²SCAN can give a metal moments that are too large, or that the real one lacks, and can choose the wrong order."], "caution": "The crystal's structure or ground state is in some doubt; see the notes after the results.", "structure": {"cell": {"a": 6.242}, "sites": [["Ni", "4a", 0, 0, 0], ["Pd", "4c", 0.25, 0.25, 0.25], ["Pt", "4d", 0.75, 0.75, 0.75], ["In", "4b", 0.5, 0.5, 0.5]], "relaxed_in": "r²SCAN", "starting_structure": "a calculated one from the Alexandria database"}, "values": {"is_altermagnet": false, "largest_spin_moment_within_a_sphere_μB": 0.7}, "ground_state": {"method": "r²SCAN", "program": "dft", "energy_above_hull_meV_per_atom": 108, "magnetic_order": "antiferromagnetic"}, "notes_on_the_results": {"notes": ["It isn't an altermagnet, since a translation takes one spin's atoms to the other's, which makes the two spins' bands the same at every k-point. None of the orders that were searched is one.", "The remaining notes are on the crystal's structure and ground state.", "In its magnetic order, a distortion shifts atoms by up to 0.01 Å, which is averaged out in the structure that is given."]}}